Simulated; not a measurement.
{"formula": "CaY3Ag4", "space_group": "P4/mmm", "property": "plasma frequency and Fermi velocity", "method": {"name": "r²SCAN", "program": "The DFT code and BoltzTraP2 26.3.1", "known_error": "In our tests on 28 metals, its plasma frequencies missed the measured ones by 13% in the median and were mostly too high, most of all in the magnets Fe and FeSn, at 1.7 and 2.6 times the measured."}, "notes": ["BoltzTraP2 interpolated the bands from 1729 irreducible k-points. The sums over the Fermi surface are at 300 K, without spin–orbit coupling. The plasma frequency is Drude's, unscreened. All electrons are taken to have one mean free path λ, which isn't calculated. Correlations that make electrons heavier are left out."], "values": {"plasma_frequency_eV": 4.84, "rms_fermi_velocity_1e5_m_per_s": 5.82, "resistivity_times_mean_free_path_1e-16_ohm_m2": 12.6, "lowest_plasma_frequency_eV": 4.8, "highest_plasma_frequency_eV": 4.91, "resistivity_times_mean_free_path_along_best_axis_1e-16_ohm_m2": 12.4, "resistivity_times_mean_free_path_along_worst_axis_1e-16_ohm_m2": 12.8}, "structure": {"cell": {"a": 5.145, "c": 7.253}, "sites": [["Ca", "1a", 0, 0, 0], ["Y", "1b", 0, 0, 0.5], ["Y", "1c", 0.5, 0.5, 0], ["Y", "1d", 0.5, 0.5, 0.5], ["Ag", "4i", 0, 0.5, 0.258]], "relaxed_in": "r²SCAN", "starting_structure": "a calculated one from the Alexandria database"}, "ground_state": {"method": "r²SCAN", "program": "dft", "energy_above_hull_meV_per_atom": 11, "magnetic_order": "none"}, "notes_on_the_results": {"notes": ["The plasma frequency is 4.80 eV in the ab plane and 4.91 along c, with a root mean square of 4.84. On their own k-mesh, these sums have 0.64 states per eV and atom at the Fermi level.", "The resistivity times λ is 12.8 × 10⁻¹⁶ Ω m² in the ab plane and 12.4 along c, with a harmonic mean of 12.6."]}, "run_times": {"this_property": ["r²SCAN single point with band energies, 2 runs (8 atoms, 256 k-points): 18 s (bands at 50 k-points) and 20 s (bands at 120 k-points) on 4 vCPUs (AMD EPYC).", "r²SCAN single point with band energies, 8 runs (8 atoms, 256 k-points): from 10 s (bands at 275 k-points) to 19 s (bands at 864 k-points) on 16 vCPUs (AMD EPYC), summing to 1.9 min.", "BoltzTraP2, band interpolation and Boltzmann transport, 5 runs (8 atoms, 6 bands): from 6 s (50 irreducible k-points) to 34 s (1,729 irreducible k-points) on 4 vCPUs (AMD EPYC), summing to 66 s.", "Together these used 38 vCPU-minutes."]}}